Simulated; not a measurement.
{"formula": "BeTe", "space_group": "P6_3mc", "property": "point defect", "of": {"defect": "Li on Be's site"}, "method": {"name": "r²SCAN supercell at one k-point, searched from several starting structures in PBEsol, corrected for its size, and set against HSE06's band edges", "program": "VASP 6.6.1, with our DFT code for the band edges and the permittivity, and pydefect 0.10.1 for the correction", "known_error": "Twenty-four acceptors' levels were 0.26 eV from measured ones on average, and mostly too deep; formation energies were 0.5 eV off for Schottky and Frenkel pairs, nearly all in halides, and a like calculation of neutral oxygen vacancies was 0.8 eV off."}, "notes": ["Charges from +1 to −1 were calculated, in a supercell of 48 atoms whose images lie 10.3 Å apart. There, at one mean-value k-point, away from Γ, VASP relaxed eight defect structures with PBEsol, and then, with r²SCAN, the best at each charge that the defect held. A relaxation stops, often at its first step in the second functional, once it is predicted to gain under 4 meV more in the first or 8 meV in the second, and that gain is counted. One that runs out of steps may have up to 50 meV left. The size correction (after Kumagai and Oba) uses a static permittivity of 7.9 to 8.3 by axis.", "The remaining notes are on the crystal's structure and ground state.", "The gap in r²SCAN is typically 20 to 30% too narrow, by our tests.", "With spin–orbit coupling a gap in r²SCAN is usually too narrow, so it needn't be nearer the real one than the gap without."], "caution": "Some of these results are doubtful; see the notes after them.", "structure": {"cell": {"a": 3.987, "c": 6.582}, "sites": [["Be", "2b", "1/3", "2/3", 0], ["Te", "2b", "1/3", "2/3", 0.3736]], "relaxed_in": "r²SCAN", "starting_structure": "a calculated one from the Materials Project"}, "values": {"host_band_gap_eV": 2.92, "stable_charges": [0, -1], "transition_levels": [{"charges": "0/-1", "above_valence_band_eV": 0.12, "below_conduction_band_eV": 2.8, "kind": "shallow acceptor"}], "formation_energy_with_fermi_level_at_valence_band_top_eV": {"0": 1.16, "-1": 1.28}, "formation_energy_with_fermi_level_in_mid_gap_eV": -0.18, "growth_for_these_energies": {"favours_the_defect": "most", "chemical_potentials_from_elements_at_0_K_eV": {"Li": -1.79, "Be": -0.92}, "in_equilibrium_with": ["elemental Te", "solid Li₂Te from the Materials Project"]}}, "ground_state": {"method": "r²SCAN", "program": "our DFT code", "energy_above_hull_meV_per_atom": 6, "magnetic_order": "none"}, "notes_on_the_results": {"notes": ["Aligned by the mean electrostatic potential, HSE06's valence-band top lies 0.28 eV below r²SCAN's, and its conduction-band bottom 0.07 eV above r²SCAN's, whose gap is 2.57 eV with the supercell's settings. These values leave out spin–orbit coupling, which narrows the ground state's gap by 0.29 eV. Unless it is said below, a deep level stays put while those edges move, so its depth changes by that edge's shift.", "The level (0/−1) is shallow: no deeper state of its hole was found by a search that began in PBEsol, and a hydrogen-like model with a calculated band mass of 0.56 free-electron masses binds it by roughly 0.12 eV.", "At a charge of −1, it has 4 Te at 2.59 Å, where Be had 4 Te at 2.45 Å.", "With the Fermi level less than 1.63 eV below the conduction-band bottom its energy is below zero, so it would form until it had pushed the Fermi level back.", "Only the nearest neighbours are listed, so longer bonds may be left out. HSE06 often makes so wide a gap too narrow, by a few tenths of an eV or, in the widest, by over 2 eV, so levels may lie further from one edge or both than is given, and one just inside the true gap may be missed. The edges' error also passes into the formation energies of charged states, and of those with a shallow or localised carrier.", "The remaining notes are on the crystal's structure and ground state.", "The crystal lies 6 meV per atom above another structure of this formula, one from the Materials Project in space group F-43m."]}, "run_times": {"this_property": ["Our DFT code, r²SCAN single point (4 atoms, 144 k-points): 3 s on 4 vCPUs (AMD EPYC).", "Our DFT code, HSE06 single point (4 atoms, 144 k-points): 9 s on 16 vCPUs (AMD EPYC).", "Our DFT code, r²SCAN single point with band energies (4 atoms, 320 k-points, bands at 4 k-points): 8 s on 4 vCPUs (AMD EPYC).", "Our DFT code, r²SCAN DFPT Γ-point phonons, permittivity and Born charges with their ground state (4 atoms, 144 k-points, 600-point k-mesh for the density and further k-points of its own for the field's response): 31 s on 4 vCPUs (AMD EPYC).", "pydefect, finite-size charge corrections, 7 runs: 2 s each on 4 vCPUs (AMD EPYC), summing to 14 s.", "Its runs, timed or not, include those on the perfect crystal, and any on an element, but not those behind its hull of competing phases."]}}